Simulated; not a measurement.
{"film": "amorphous In–Zn oxide (In:Zn = 1:3)", "defect": "none", "method": "Plane-wave PAW DFT in VASP 6.6.1, with the potentials In_d, Ga_d_GW, Zn, O and H, at 450 eV, in a periodic amorphous cell of about 72 metal atoms, made self-consistent at the one k-point (¼, ¼, ¼). Each run begins with a rough one in PBEsol, which in a charged cell gives a BRMIX warning, as it starts from neutral atoms. Every run is a single point at a structure that r²SCAN relaxed in our DFT code, in a cell that a learned potential had quenched. r²SCAN and LAK are meta-GGAs, and HSE06 is a screened hybrid. A quadrupole coupling, as NMR sees it, is C_Q = eQV_zz/h, where V_zz is the largest principal value in size of the electric field gradient at the nucleus, with the atoms at rest and no spin. η is that tensor's asymmetry, from 0 to 1, and near 1 the sign of C_Q means little. Q is 2.85783 for ²H, −25.58 for ¹⁷O, 772 for ¹¹⁵In, 107 for ⁷¹Ga and 122 for ⁶⁷Zn, in mb (Pyykkö, Mol. Phys. 116, 1328, 2018), the last good to 8%. The cores are frozen, so their polarisation is left out. Semicore r²SCAN frees the s and p shells under the metals' d shells, with their _sv_GW potentials at 520 eV. In, Ga and Zn count as bonded to O within 2.65, 2.35 and 2.5 Å, and to H within 2.45, 2.2 and 2.25, and H to O within 1.3.", "film's_making": "The film is modelled by 7 cubic, periodic and stoichiometric cells of 153 atoms, with no surface and no hydrogen of their own. A learned potential cooled each from a melt, at 30 K/ps from 1,900 to 700 K, at no pressure. Most compositions were cooled more slowly, but those like this one then tend to crystallise. 3 more of this film's cells were dropped for beginning to crystallise. r²SCAN relaxed the cells to zero pressure, though a cube keeps a shear stress of about 1 GPa, and aged them: it put a vacancy (neutral, and +2) or a proton at each O, or a hydride beside each metal atom, relaxed, undid that and relaxed again, and kept any form that was over 0.04 eV lower with no O–O or metal–metal bond. A wider search can still find lower ones. A sputtered or ALD film isn't made so, and its structure may differ.", "known_errors": "Against PySCF's r²SCAN with all electrons in 11 small molecules, the gradients at In, Ga and Zn were on average 10 to 12% too small with the usual potentials, and 2 to 4% with semicore ones, which free the next s and p shells. With either they were about 4% too small at O, and 3% too large at H. In four cells of amorphous InGaZnO₄, semicore potentials raised In's by 10%, Ga's by 9% and Zn's by 4%. No value here is corrected for that. In five defects' cells with the usual potentials, a cutoff of 600 eV or four k-points moved an element's in r²SCAN by under 1% on average. No larger cell was tried, and no second code has repeated a film.", "lab_check": "Against seven measured couplings of Zn, Ga and O in crystalline oxides and hydroxides, r²SCAN's median miss was 20%, which misses our bar of 15%, LAK's 20% and HSE06's 18%. r²SCAN's were 20 to 26% too small at three Ga, 43% at the one Zn, and up to 17% too large at three O. With semicore potentials, which we tried afterwards, its median miss was 18%. We found none at In or H, or in a film.", "series": "Quadrupole couplings: perfect cells of amorphous In–Zn oxide (In:Zn = 1:3)", "cell": {"name": "cell 3", "atoms": "In18 Zn54 O81", "side_Å": 12.39, "film's_density_g/cm³": 6.03}, "¹¹⁵In": {"columns": "the atom (and its neighbours), its shortest and longest bonds in Å, C_Q in MHz in r²SCAN, LAK, HSE06 and semicore r²SCAN, and η in r²SCAN", "rows": ["0 (6 O) 2.08 2.43 283 282 297 308 0.21", "1 (5 O) 2.08 2.31 259 255 274 300 0.75", "2 (6 O) 2.05 2.57 -296 -294 -313 -304 0.65", "3 (6 O) 2.10 2.63 235 236 250 256 0.70", "4 (5 O) 2.05 2.18 119 117 124 129 0.70", "5 (5 O) 2.03 2.24 112 113 118 122 0.47", "6 (5 O) 2.03 2.26 -287 -285 -308 -316 0.62", "7 (5 O) 2.06 2.29 -196 -194 -207 -205 0.86", "8 (6 O) 2.08 2.33 179 178 189 203 0.72", "9 (6 O) 2.13 2.32 -165 -165 -173 -177 0.77", "10 (5 O) 2.08 2.21 153 151 161 178 0.99", "11 (6 O) 2.12 2.30 158 157 167 178 0.76", "12 (5 O) 2.08 2.33 -272 -271 -288 -293 0.07", "13 (5 O) 2.10 2.18 205 203 219 234 0.83", "14 (6 O) 2.15 2.26 121 120 127 132 0.59", "15 (6 O) 2.12 2.30 -73 -72 -76 -74 0.34", "16 (5 O) 2.12 2.20 -107 -106 -116 -120 0.63", "17 (5 O) 2.12 2.25 90 89 94 103 0.72"], "mean_size_of_C_Q_MHz": {"all": {"r²SCAN": 184, "LAK": 183, "HSE06": 194, "semicore r²SCAN": 202}, "the 10 with 5 O": {"r²SCAN": 180, "LAK": 178, "HSE06": 191, "semicore r²SCAN": 200}, "the 8 with 6 O": {"r²SCAN": 189, "LAK": 188, "HSE06": 199, "semicore r²SCAN": 204}}}, "⁶⁷Zn": {"columns": "the atom (and its neighbours), its shortest and longest bonds in Å, C_Q in MHz in r²SCAN, LAK, HSE06 and semicore r²SCAN, and η in r²SCAN", "rows": ["18 (5 O) 1.98 2.47 17.7 18.1 18.0 18.9 0.24", "19 (4 O) 1.87 2.03 -25.0 -25.3 -26.5 -25.0 0.92", "20 (3 O) 1.87 1.91 51.0 52.0 51.6 52.1 0.20", "21 (4 O) 1.92 2.01 13.8 14.1 14.1 13.5 0.92", "22 (4 O) 1.91 2.01 21.7 22.1 22.3 22.2 0.24", "23 (4 O) 1.90 2.18 27.9 28.6 28.3 28.9 0.38", "24 (5 O) 2.08 2.17 20.3 20.9 20.4 21.5 0.35", "25 (4 O) 1.88 2.10 -24.9 -25.3 -26.3 -25.3 0.49", "26 (4 O) 1.91 2.06 18.7 19.0 19.0 19.0 0.21", "27 (4 O) 1.94 2.00 17.0 17.3 17.3 17.9 0.26", "28 (4 O) 1.87 2.05 -27.1 -27.4 -28.6 -27.9 0.67", "29 (5 O) 1.94 2.47 -15.4 -15.7 -16.1 -15.9 0.06", "30 (4 O) 1.91 2.08 21.1 21.6 21.7 21.5 0.64", "31 (4 O) 1.93 2.06 -13.7 -13.9 -14.7 -14.6 0.56", "32 (4 O) 1.90 2.05 16.5 16.8 -16.9 16.4 0.98", "33 (4 O) 1.95 2.02 -13.3 -13.6 -13.7 -13.5 0.86", "34 (5 O) 2.00 2.17 -3.9 -4.0 -4.0 -4.4 0.85", "35 (4 O) 1.92 2.04 25.1 25.7 25.5 25.7 0.57", "36 (5 O) 2.04 2.17 15.1 15.5 15.2 17.4 0.83", "37 (5 O) 1.92 2.17 -10.8 -11.0 -11.5 -10.1 0.59", "38 (5 O) 1.95 2.20 -17.8 -18.2 -18.6 -17.6 0.36", "39 (4 O) 1.92 2.15 -25.1 -25.5 -26.2 -26.0 0.67", "40 (4 O) 1.89 2.04 -18.8 -19.1 -19.6 -18.5 0.58", "41 (5 O) 1.92 2.33 19.1 19.6 19.7 18.4 0.69", "42 (4 O) 1.90 2.11 21.4 21.8 21.7 22.4 0.61", "43 (4 O) 1.94 2.07 -21.0 -21.6 -22.1 22.3 0.98", "44 (4 O) 1.96 2.04 16.6 17.0 16.9 16.8 0.24", "45 (4 O) 1.91 2.03 15.4 15.8 15.8 15.3 0.58", "46 (4 O) 1.97 2.10 16.3 16.7 16.7 16.4 0.17", "47 (4 O) 1.90 2.10 -18.3 -18.5 -19.2 -19.9 0.98", "48 (4 O) 1.94 2.03 34.5 35.2 35.0 35.9 0.37", "49 (4 O) 1.93 2.02 14.0 14.4 14.5 14.3 0.93", "50 (3 O) 1.91 1.95 45.5 46.5 46.3 47.9 0.23", "51 (4 O) 1.89 2.04 -25.9 -26.2 -27.5 -27.1 0.39", "52 (4 O) 1.92 1.99 -14.8 -15.1 -15.7 -15.2 0.79", "53 (4 O) 1.96 2.01 8.8 9.0 9.0 9.3 0.71", "54 (4 O) 1.90 2.05 -26.5 -26.7 -27.9 -26.9 0.32", "55 (4 O) 2.01 2.18 49.0 50.0 49.2 52.2 0.22", "56 (4 O) 1.93 2.08 17.5 18.0 18.2 17.5 0.72", "57 (4 O) 1.93 2.04 23.1 23.5 23.4 23.8 0.46", "58 (4 O) 1.92 2.05 27.1 27.6 27.6 27.7 0.48", "59 (5 O) 1.98 2.43 -20.1 -20.5 -20.8 -21.3 0.58", "60 (4 O) 1.88 2.12 35.1 35.8 35.6 36.5 0.69", "61 (5 O) 2.01 2.20 12.4 12.7 12.3 13.1 0.62", "62 (4 O) 1.91 2.13 20.3 20.8 20.9 20.2 0.72", "63 (4 O) 1.89 2.08 20.9 21.2 21.5 22.3 0.75", "64 (4 O) 1.93 2.03 16.0 16.3 16.1 17.3 0.81", "65 (4 O) 1.94 2.02 16.1 16.5 16.5 16.2 0.78", "66 (4 O) 1.94 1.99 13.9 14.3 14.4 14.0 0.91", "67 (5 O) 2.03 2.24 17.9 18.3 18.1 19.1 0.59", "68 (4 O) 1.92 2.18 28.9 29.4 29.8 29.3 0.78", "69 (4 O) 1.92 2.03 22.1 22.6 22.6 22.3 0.69", "70 (4 O) 1.92 2.03 21.3 21.6 21.5 22.2 0.32", "71 (4 O) 1.97 2.06 18.6 19.0 19.0 19.3 0.91"], "mean_size_of_C_Q_MHz": {"all": {"r²SCAN": 21.1, "LAK": 21.5, "HSE06": 21.7, "semicore r²SCAN": 21.8}, "the 41 with 4 O": {"r²SCAN": 21.3, "LAK": 21.7, "HSE06": 21.9, "semicore r²SCAN": 21.9}, "the 11 with 5 O": {"r²SCAN": 15.5, "LAK": 15.9, "HSE06": 15.9, "semicore r²SCAN": 16.2}}}, "¹⁷O": {"columns": "the atom (and its neighbours), its shortest and longest bonds in Å, C_Q in MHz in r²SCAN, LAK, HSE06 and semicore r²SCAN, and η in r²SCAN", "rows": ["72 (In2Zn2) 1.99 2.18 -1.90 -1.78 -2.01 -1.88 0.84", "73 (InZn3) 1.93 2.26 -2.21 -2.05 -2.37 -2.20 0.16", "74 (InZn3) 1.92 2.20 2.65 2.51 2.79 2.65 0.61", "75 (In4) 2.12 2.63 3.34 3.10 3.56 3.32 0.96", "76 (In2Zn2) 1.89 2.26 2.25 2.05 2.36 2.24 0.30", "77 (In2Zn2) 1.92 2.43 -2.46 -2.44 -2.54 -2.43 0.42", "78 (In2Zn2) 1.90 2.18 1.97 -1.83 -2.13 1.97 0.97", "79 (In2Zn2) 1.95 2.08 3.53 3.25 3.75 3.52 0.59", "80 (In2Zn2) 1.96 2.19 -1.95 -1.79 -2.13 -1.95 0.47", "81 (In2Zn2) 2.00 2.16 2.49 2.41 2.59 2.47 0.59", "82 (Zn4) 1.87 2.17 1.89 1.85 1.88 1.89 0.27", "83 (In2Zn2) 1.96 2.15 2.12 1.96 2.25 2.11 0.65", "84 (Zn4) 1.91 2.18 2.71 2.52 2.81 2.69 0.57", "85 (In2Zn) 1.95 2.13 -3.36 -3.10 -3.64 -3.35 0.78", "86 (In2Zn2) 1.93 2.22 2.48 2.36 2.60 2.47 0.92", "87 (In2Zn2) 2.01 2.16 -2.06 -1.90 -2.28 -2.05 0.75", "88 (InZn3) 1.92 2.09 -2.19 2.04 -2.34 -2.18 0.92", "89 (InZn3) 1.91 2.24 2.12 2.04 2.26 2.11 0.63", "90 (In2Zn2) 1.99 2.18 1.55 1.54 1.54 1.54 0.71", "91 (Zn4) 1.87 2.26 1.79 1.67 1.83 1.78 0.54", "92 (InZn3) 1.99 2.22 -1.65 -1.54 -1.82 -1.66 0.10", "93 (Zn4) 1.90 2.06 -2.45 -2.44 -2.47 -2.44 0.78", "94 (InZn3) 1.97 2.14 -2.20 -2.10 -2.34 -2.19 0.57", "95 (InZn2) 1.87 2.03 3.57 3.20 3.77 3.57 0.72", "96 (InZn3) 1.97 2.16 -2.41 -2.31 -2.53 -2.39 0.62", "97 (Zn4) 1.94 2.08 3.35 3.16 3.44 3.34 0.89", "98 (Zn4) 1.91 2.07 1.54 1.48 1.58 1.53 0.64", "99 (InZn3) 1.95 2.25 -1.12 -1.14 -1.07 -1.11 0.50", "100 (InZn3) 1.92 2.24 2.60 2.52 2.69 2.59 0.81", "101 (In2Zn2) 2.07 2.29 -2.34 -2.18 -2.59 -2.35 0.40", "102 (In2Zn2) 1.90 2.57 2.16 2.04 2.22 2.15 0.26", "103 (In2Zn2) 1.93 2.24 1.57 1.48 1.68 1.57 0.61", "104 (Zn4) 1.93 2.03 2.66 2.66 2.71 2.66 0.14", "105 (In2Zn2) 1.95 2.15 2.72 2.56 2.92 2.73 0.95", "106 (In2Zn2) 1.94 2.31 3.53 3.31 3.73 3.53 0.65", "107 (InZn3) 1.91 2.11 2.25 2.11 2.34 2.24 0.81", "108 (InZn3) 1.92 2.11 2.32 2.18 2.43 2.32 0.25", "109 (InZn3) 1.94 2.24 -1.67 -1.52 -1.84 -1.67 0.21", "110 (InZn3) 1.96 2.30 1.55 1.53 1.66 1.56 0.65", "111 (In2Zn2) 1.99 2.26 3.06 2.77 3.31 3.07 0.76", "112 (InZn3) 1.93 2.21 2.35 2.27 2.43 2.34 0.25", "113 (In2Zn2) 2.04 2.16 2.21 2.06 2.37 2.22 0.62", "114 (Zn4) 1.92 2.15 3.26 3.00 3.40 3.24 0.28", "115 (Zn4) 1.89 2.02 1.96 1.85 2.01 1.94 0.73", "116 (InZn3) 1.97 2.16 -1.21 -1.09 -1.31 -1.21 0.50", "117 (In2Zn2) 2.00 2.29 1.78 1.61 1.86 1.76 0.37", "118 (InZn3) 1.91 2.08 -1.73 -1.56 -1.89 -1.74 0.95", "119 (InZn3) 1.96 2.10 1.53 1.44 1.63 1.52 0.34", "120 (In2Zn) 2.00 2.12 4.05 3.74 4.29 4.04 0.81", "121 (InZn3) 1.88 2.21 -2.83 -2.74 -2.95 -2.81 0.22", "122 (Zn4) 1.91 2.08 -1.84 -1.77 -1.87 -1.83 0.39", "123 (In2Zn2) 2.05 2.24 3.05 2.81 3.25 3.04 0.64", "124 (InZn3) 1.91 2.22 1.31 1.28 1.37 1.30 0.33", "125 (InZn3) 1.96 2.43 -3.49 -3.23 -3.76 -3.49 0.94", "126 (Zn3) 1.89 1.93 3.77 3.48 3.92 3.76 0.24", "127 (InZn3) 2.04 2.12 -2.32 -2.15 -2.50 -2.31 0.32", "128 (InZn3) 1.94 2.19 -1.07 -1.10 1.08 1.05 0.98", "129 (Zn4) 1.97 2.02 -2.21 -2.14 -2.26 -2.19 0.41", "130 (In4) 2.18 2.25 -2.14 -2.02 -2.25 -2.13 0.37", "131 (In2Zn2) 1.98 2.30 -2.76 -2.70 -2.74 -2.73 0.50", "132 (InZn3) 1.95 2.09 1.92 1.73 2.06 1.92 0.52", "133 (In2Zn2) 2.01 2.13 2.94 2.79 3.08 2.94 0.72", "134 (InZn3) 1.95 2.08 2.02 1.94 2.09 2.01 0.53", "135 (InZn3) 1.88 2.28 2.99 2.89 3.08 2.99 0.23", "136 (InZn3) 1.99 2.17 -2.52 -2.46 -2.54 -2.49 0.19", "137 (In2Zn2) 1.91 2.33 -2.71 -2.63 -2.81 -2.69 0.65", "138 (In3Zn) 1.93 2.33 3.42 3.21 3.60 3.41 0.90", "139 (In2Zn2) 1.97 2.18 3.19 3.02 3.35 3.18 0.20", "140 (Zn4) 1.94 2.01 1.78 1.73 1.82 1.76 0.49", "141 (In2Zn2) 1.97 2.18 -1.60 -1.45 -1.78 -1.59 0.36", "142 (InZn3) 1.92 2.20 2.04 1.89 2.15 2.04 0.78", "143 (InZn3) 1.99 2.25 1.66 1.64 1.69 1.65 0.82", "144 (InZn3) 1.92 2.33 1.91 1.89 1.93 1.90 0.38", "145 (Zn4) 1.90 2.12 -2.16 -2.06 -2.27 -2.16 0.83", "146 (Zn4) 1.96 2.14 -2.22 -2.17 -2.30 -2.21 1.00", "147 (Zn4) 1.92 1.97 1.26 1.23 1.27 1.25 0.67", "148 (Zn5) 1.91 2.47 -4.02 -3.88 -4.16 -4.01 0.88", "149 (InZn4) 1.99 2.31 -1.23 -1.18 -1.25 -1.20 0.49", "150 (Zn4) 1.94 2.17 2.59 2.40 2.65 2.57 0.33", "151 (InZn3) 1.96 2.32 -2.51 -2.37 -2.58 -2.50 0.77", "152 (InZn4) 2.00 2.47 1.84 1.72 1.88 1.82 0.68"], "mean_size_of_C_Q_MHz": {"all": {"r²SCAN": 2.34, "LAK": 2.21, "HSE06": 2.45, "semicore r²SCAN": 2.33}, "the 4 with 3 metals": {"r²SCAN": 3.69, "LAK": 3.38, "HSE06": 3.9, "semicore r²SCAN": 3.68}, "the 74 with 4 metals": {"r²SCAN": 2.26, "LAK": 2.14, "HSE06": 2.37, "semicore r²SCAN": 2.25}, "the 3 with 5 metals": {"r²SCAN": 2.36, "LAK": 2.26, "HSE06": 2.43, "semicore r²SCAN": 2.34}}}, "run_times": ["r²SCAN ground state, with core levels and field gradients, in VASP (153 atoms): 362 s on 16 vCPUs (AMD EPYC).", "LAK ground state, with core levels and field gradients, in VASP (153 atoms): 437 s on 16 vCPUs (Intel Xeon).", "HSE06 ground state, with core levels and field gradients, in VASP (153 atoms): 3,022 s on 16 vCPUs (AMD EPYC).", "semicore r²SCAN ground state, with core levels and field gradients, in VASP (153 atoms): 2,067 s on 16 vCPUs (AMD EPYC)."]}